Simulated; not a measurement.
{"formula": "CsBrO3", "space_group": "R3m", "property": "Pockels effect", "method": {"name": "r²SCAN perturbation theory for χ⁽²⁾, the Raman tensors, the Born charges and the vibrations at Γ, in a clamped cell at 0 K and at low optical frequency", "program": "The DFT code, with our own scripts for combining those by Veithen, Gonze and Ghosez's formula", "known_error": "In our tests on ten bulk crystals with gaps over 1.5 eV in r²SCAN, a main entry was typically 16% from the measured one and 0.6 to 1.3 times it, but three or four times off against films of AlN and GaN, and other entries were rougher."}, "notes": ["r is in Voigt's notation, with x along a and z along c. Symmetry gives the entries that aren't listed, and all change sign in the inverted crystal.", "Each largest value is over all polarisations of the light and directions of the field. The field's sense, which isn't given, is the one that makes r positive, and its parts' signs follow that.", "A field E changes the refractive index n by −n³rE/2.", "The remaining notes are on the crystal's structure and ground state.", "The gap in r²SCAN is typically 20 to 30% too narrow, by our tests."], "structure": {"cell": {"a": 6.514, "c": 8.23}, "sites": [["Cs", "3a", 0, 0, 0], ["Br", "3a", 0, 0, 0.468], ["O", "9b", 0.1344, 0.8656, 0.3848]], "relaxed_in": "r²SCAN", "starting_structure": "a calculated one from the Materials Project"}, "values": {"largest_r_pm_per_V": 1.66, "largest_n3r_pm_per_V": 6.37, "largest_n3r_over_the_permittivity_along_the_field_pm_per_V": 1.31, "of_the_largest_r": {"light_polarised": "along c", "field": "along c", "electrons_part_pm_per_V": 0.87, "ions_part_pm_per_V": 0.79, "clamped_permittivity_along_the_field": 4.85, "vibrations_that_give_most": [{"frequency_cm-1": 414, "part_pm_per_V": 0.41, "kinetic_energy": "74% on O and 26% on Br"}, {"frequency_cm-1": 802, "part_pm_per_V": 0.36, "kinetic_energy": "89% on O and 11% on Br"}]}, "r_pm_per_V": {"r33": -1.66, "r51": 0.64, "r13": 0.57, "r22": -0.49}, "electrons_parts_pm_per_V": {"r33": -0.87, "r51": -0.4, "r13": -0.35, "r22": 0.05}, "ions_parts_pm_per_V": {"r33": -0.79, "r51": 1.05, "r13": 0.92, "r22": -0.54}, "refractive_indices_for_light_polarised": {"across c": 1.688, "along c": 1.566}}, "measured": ["The measured refractive index is 1.601, for light polarised along c, on a powder (Swanson et al., NBS Circular 539, 1959).", "The measured refractive index is 1.684, for light polarised in the basal plane, on a powder (Swanson et al., NBS Circular 539, 1959).", "An index that is measured with visible or near-infrared light lies above its long-wavelength limit, and the more so the nearer the light is to the gap.", "Measured: refractive index 1.608 (hexagonal, at 589 nm, in the basal plane).", "Measured: refractive index 1.601 (hexagonal, at 589 nm, along c)."], "ground_state": {"method": "r²SCAN", "program": "dft", "energy_above_hull_meV_per_atom": 135, "magnetic_order": "none"}, "notes_on_the_results": {"notes": ["The electrons' response keeps r²SCAN's own gap, which is about 4.6 eV on its k-mesh, though a mesh can miss the band edges. The cell is clamped, as above its acoustic resonances, so the part that a piezoelectric strain adds is left out.", "The product n³r is largest for about the same light and field as r.", "The ratio of n³r to the clamped permittivity along the field is largest for about the same light and field as r."]}, "run_times": {"this_property": ["r²SCAN DFPT Raman tensors and χ⁽²⁾ with their ground state (5 atoms, 4×4×4 k-mesh, further k-points of its own for the field's response): 20 s on 16 vCPUs (Intel Xeon).", "r²SCAN DFPT Γ-point phonons, permittivity and Born charges with their ground state (5 atoms, 108 k-points, further k-points of its own for the field's response): 45 s on 4 vCPUs (Intel Xeon).", "Together these used 8.3 vCPU-minutes."]}}